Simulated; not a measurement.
{"formula": "LiNH2", "space_group": "I-4", "property": "elastic stiffness", "method": {"name": "r²SCAN, from the stresses under strains of about 1% with the atoms relaxed, at 0 K", "program": "dft", "known_error": "In our tests of r²SCAN on semiconductors and insulators without moments, the bulk modulus was typically 6% from the measured one (167 crystals), and the shear modulus 4%, mostly too high (57)."}, "notes": ["The constants are the independent ones, in Voigt's notation, with x along a and y in the plane of a and b.", "The first three moduli are a polycrystal's, as Hill's means of Reuss's and Voigt's bounds, and they give the sound speeds and the Debye temperature. The hydrostatic bulk modulus is a single crystal's, in the limit of zero pressure. The minimum conductivity is Cahill's estimate of what vibrations alone would carry in the same solid fully disordered, at high temperature, and isn't the crystal's.", "An elastically stable crystal can still have unstable vibrations.", "The remaining notes are on the crystal's structure and ground state.", "The gap in r²SCAN is typically 20 to 30% too narrow, by our tests."], "caution": "The crystal's structure or ground state is in some doubt; see the notes after the results.", "values": {"bulk_modulus_GPa": 28.6, "shear_modulus_GPa": 16.5, "young_modulus_GPa": 41.4, "poisson_ratio": 0.26, "elastically_stable": true, "elastic_constants_GPa": {"C11": 50.1, "C12": 14.2, "C13": 19.7, "C33": 50.5, "C44": 14.6, "C66": 22.0, "C16": 0.1}, "density_g_per_cm3": 1.22, "hydrostatic_bulk_modulus_GPa": 28.6, "bulk_modulus_bounds_GPa": [28.6, 28.6], "shear_modulus_bounds_GPa": [16.2, 16.7], "universal_anisotropy_index": 0.16, "bulk_over_shear_modulus": 1.74, "young_moduli_along_x_y_z_GPa": [41.4, 41.4, 38.4], "linear_compressibilities_along_x_y_z_per_TPa": [12.5, 12.5, 10.1], "longitudinal_sound_speed_km_per_s": 6.44, "transverse_sound_speed_km_per_s": 3.68, "mean_sound_speed_km_per_s": 4.09, "debye_temperature_K": 613, "minimum_lattice_thermal_conductivity_W_per_m_K": 1.9}, "measured": ["Measured: density 1.18 g/cm³ (given as specific gravity).", "Measured: density 1.178 g/cm³ (290.65 K)."], "structure": {"cell": {"a": 4.942, "c": 10.257}, "sites": [["Li", "2a", 0, 0, 0], ["Li", "2c", 0, 0.5, 0.25], ["Li", "4e", 0, 0, 0.2435], ["N", "8g", 0.2309, 0.255, 0.1341], ["H", "8g", 0.0836, 0.3325, 0.6248], ["H", "8g", 0.1099, 0.7292, 0.4412]], "relaxed_in": "r²SCAN", "starting_structure": "a measured one, of the deuterated compound, from the Crystallography Open Database"}, "ground_state": {"method": "r²SCAN", "program": "dft", "energy_above_hull_meV_per_atom": 0, "magnetic_order": "none"}, "notes_on_the_results": {"notes": ["The remaining notes are on the crystal's structure and ground state.", "Only estimates put some other structures of this formula higher, so one may still be lower. They rest partly on a stored DFT result in the DFT code's r²SCAN+rVV10, shifted by a fit to the scale of the DFT code's r²SCAN, and partly on structures that a learned potential relaxed, and DFT didn't."]}, "run_times": {"this_property": ["r²SCAN relaxation in a fixed cell for the elastic constants, 5 runs (16 atoms, 144 k-points): from 6 s (3 steps) to 15 s (6 steps) on 16 vCPUs (AMD EPYC), summing to 54 s."]}}